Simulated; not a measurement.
{"formula": "Y2Bi2O7", "space_group": "P2_1", "property": "surface energy and band edges", "of": {"face": "(1 0 -1)", "termination": "O, with Bi at 0.19 Å beneath it as cut"}, "method": {"name": "r²SCAN on a slab, with HSE06 for the band edges that are marked so", "program": "dft", "known_error": "In our tests on ten faces, ionisation energies were on average 0.4 eV off in HSE06 and 0.8 in r²SCAN, and up to 1.1 and 1.7 too low (MgO), and seven faces' affinities 0.3 and 0.4 eV off on average, and up to 0.9 and 1.2; the surface energy is untested."}, "notes": ["The band edges are the crystal's own, and leave out the face's states in the gap.", "The cut breaks 9.5 Y–O (2.26 to 2.37 Å) and 7.1 Bi–O (2.18 to 2.46 Å) bonds per nm², for the two new faces together.", "The slab is bare and stoichiometric. A learned potential (PET-OMat) chose its cut and starting positions, from which r²SCAN relaxed it, with its middle held. A reconstruction may have been missed.", "The remaining notes are on the crystal's structure and ground state.", "The gap in r²SCAN is typically 20 to 30% too narrow, by our tests."], "structure": {"cell": {"a": 8.407, "b": 5.556, "c": 13.847, "beta": 98.23}, "sites": [["Y", "2a", 0.1226, 0, 0.0432], ["Y", "2a", 0.2721, 0.4428, 0.8702], ["Y", "2a", 0.3116, 0.8717, 0.6494], ["Y", "2a", 0.3209, 0.4459, 0.4519], ["Bi", "2a", 0.0061, 0.931, 0.7918], ["Bi", "2a", 0.0081, 0.4243, 0.5993], ["Bi", "2a", 0.3529, 0.9379, 0.2923], ["Bi", "2a", 0.4294, 0.4512, 0.154], ["O", "2a", 0.0499, 0.2257, 0.9053], ["O", "2a", 0.1023, 0.7177, 0.9246], ["O", "2a", 0.1195, 0.7049, 0.522], ["O", "2a", 0.141, 0.6971, 0.33], ["O", "2a", 0.1439, 0.5886, 0.7219], ["O", "2a", 0.1635, 0.1692, 0.3759], ["O", "2a", 0.2127, 0.2267, 0.5837], ["O", "2a", 0.2118, 0.2551, 0.1756], ["O", "2a", 0.3096, 0.7795, 0.1411], ["O", "2a", 0.3329, 0.0815, 0.8129], ["O", "2a", 0.3792, 0.3149, 0.0172], ["O", "2a", 0.4404, 0.5465, 0.3123], ["O", "2a", 0.4527, 0.6426, 0.7853], ["O", "2a", 0.4648, 0.7017, 0.5518]], "relaxed_in": "r²SCAN", "starting_structure": "a calculated one from the Alexandria database", "slab": {"atoms": 132, "thickness_A": 22.8, "surface_cell": {"a": 5.56, "b": 15.14, "gamma": 90.0}}}, "values": {"surface_energy_J_per_m2": 0.7, "ionisation_energy_eV": 5.27, "electron_affinity_eV": 3.64, "ionisation_energy_hse06_eV": 5.71, "electron_affinity_hse06_eV": 3.35, "gap_at_face_eV": 1.36, "empty_surface_states_below_conduction_bottom_eV": 0.26, "tensile_surface_stress_averaged_over_directions_N_per_m": 1.7, "outer_atoms_move_out_from_slab_middle_A": {"O": -0.15}}, "ground_state": {"method": "r²SCAN", "program": "dft", "energy_above_hull_meV_per_atom": 76, "magnetic_order": "none"}, "notes_on_the_results": {"notes": ["The values leave out spin–orbit coupling, which takes the crystal's gap from 1.63 to 1.65 eV, and can move both band edges."]}, "run_times": {"this_property": ["The learned potential PET-OMat, first guess at the structure, which DFT may not use (44 atoms): 24 s on 4 vCPUs (AMD EPYC).", "The learned potential PET-OMat, screening and relaxations of candidate slabs, 4 runs: from 3.3 min (at most 128 atoms, 1 face) to 9.8 min (at most 200 atoms, 7 faces) on 16 vCPUs (AMD EPYC), summing to 25 min.", "r²SCAN relaxation in a fixed cell, 6 runs (cell with vacuum): from 25 s (44 atoms, 6 k-points, 11 steps) to 5.7 min (132 atoms, 8 k-points, 9 steps) on 16 vCPUs, summing to 15 min.", "r²SCAN single point, 17 runs: from 16 s (88 atoms, 3 k-points, cell with vacuum) to 11 min (176 atoms, 35 k-points, cell with vacuum) on 16 vCPUs, summing to 32 min.", "r²SCAN single point with band energies, 4 runs: from 18 s (44 atoms, 18 k-points, bands at 1 k-point) to 6.3 min (132 atoms, 12 k-points, bands at 18 k-points, cell with vacuum) on 16 vCPUs (Intel Xeon), summing to 17 min.", "r²SCAN single point with band energies (44 atoms, 12 k-points, bands at 1 k-point): 38 s on 4 vCPUs (Intel Xeon).", "HSE06 single point with band energies (44 atoms, 18 k-points, bands at 4 k-points): 87 s on 32 vCPUs (Intel Xeon).", "HSE06 single point, 3 runs (cell with vacuum): from 61 s (44 atoms, 6 k-points) to 6.4 min (88 atoms, 3 k-points) on 16 vCPUs, summing to 9.2 min.", "Together these used 27 vCPU-hours.", "These runs were for 4 cuts of its faces together."]}}